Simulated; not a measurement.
{"formula": "BaCuZn2", "space_group": "R3m", "property": "optical response and colour of a metal", "method": {"name": "r²SCAN", "program": "dft", "known_error": "In our tests on 21 metals, its reflectance near 633 nm missed the measured one by 4 percentage points in the median, but by 19 to 28 in copper, TiN and AuAl₂, and in an earlier test by 38 in VN."}, "notes": ["The spectrum is that of independent particles, without local fields or spin–orbit coupling. The free electrons' damping isn't calculated, but taken as 0.1 eV. The transitions between bands are smeared by 0.1 eV, and their lifetimes, which would smooth peaks and dips, are left out.", "A reflectance is a flat surface's at normal incidence, and the colour is that of its mirror reflection in daylight. They and ε are means over polarisations. The film is free-standing and has that mean ε, and the sunlight is AM1.5G. The sphere is far smaller than the wavelength, and a value for a range is a mean over photon energy. The dip is the lowest clear local minimum from 390 to 750 nm, and its place is only rough.", "r²SCAN puts the filled d bands of Cu too high, so any transitions from them begin too low, in a true metal by some tenths of an eV.", "The lowest plasmon is taken as the first energy at which ε₁ rises through zero with an ε₂ under 2, or under 5 if that zero is sharp. The strongest peak of energy loss can lie far higher. Over 8 eV ε₁ often grazes zero, so the plasmon can be many eV wide, and another zero could have counted. Its energy hasn't been tested against measurement."], "caution": "The crystal's structure or ground state is in some doubt; see the notes after the results.", "values": {"unscreened_plasma_energy_of_free_electrons_eV": 5.15, "least_unscreened_plasma_energy_over_polarisations_eV": 2.84, "polarisation_of_plasmon_and_onset": "across c", "lowest_plasmon_eV": 9.44, "interband_onset_eV": null, "reflectance_percent": {"450 nm": 36, "550 nm": 67, "633 nm": 68, "650 nm": 68}, "permittivity_at_633_nm": {"ε1": -11, "ε2": 11}, "dip_in_reflectance": {"wavelength_nm": 410, "reflectance_percent": 27}, "interband_ε2": {"0.5 eV": 40, "0.75 eV": 32, "1 eV": 18, "1.25 eV": 15, "1.5 eV": 20, "2 eV": 9.4, "3 eV": 5.1, "5 eV": 4.1}, "plasmonic_quality_−ε1/ε2_at_633_nm": 1.1, "colour_CIELAB": {"L*": 85, "a*": -7, "b*": 26, "C*": 27}, "sunlight_absorbed_by_an_opaque_piece_percent": 36, "daylight_through_a_10_nm_film_percent": 49, "width_of_hyperbolic_range_eV": 0.0, "absorption_of_a_small_sphere_in_water_um2_per_um3": {"400 to 700 nm": 33, "700 to 1350 nm": 5.7}, "mean_interband_ε2_from_800_to_2500_nm": 24}, "structure": {"cell": {"a": 4.335, "c": 17.305}, "sites": [["Ba", "3a", 0, 0, 0], ["Cu", "3a", 0, 0, 0.1861], ["Zn", "3a", 0, 0, 0.5071], ["Zn", "3a", 0, 0, 0.8129]], "relaxed_in": "r²SCAN", "starting_structure": "a calculated one from the Alexandria database"}, "ground_state": {"method": "r²SCAN", "program": "dft", "energy_above_hull_meV_per_atom": 7, "magnetic_order": "none"}, "notes_on_the_results": {"notes": ["The free electrons' plasma energy is 5.15 eV (6.0 across c and 2.8 along c). The plasmon is given for light polarised across c, where the crystal conducts best. That polarisation's ε₁ first rises through zero at 2.92 eV, but with an ε₂ of 4.4 that is too damped to count as a plasmon. With such a loss a zero counts only if its width is under a fifth of its energy, and this one's width is 0.99 eV. The lowest zero that is sharp, or has little loss, is the plasmon at 9.44 eV.", "Up to 8 eV, the mean ε₂ of the transitions between bands has local peaks of 20 at 1.5 eV and 10 at 3.5 eV. For light polarised across c, the ε₂ of the transitions between bands is already over 1 at 0.3 eV, the lowest energy that is looked at, so no onset is given. A clear window, in which it stays under 1 just above the plasmon, is looked for only where the plasmon lies under 5 eV.", "At 633 nm, by axis, ε is −16 + 11i across c and −3.2 + 11i along c. Depending on the polarisation, it reflects 77% across c and 51% along c, a contrast of 26 points.", "Between 0.5 and 5 eV, a small sphere of it in water absorbs with its most prominent peak at 2.64 eV, where its cross-section for each volume is 78 μm² per μm³ and ε is −3.6 + 2.8i for the polarisation that absorbs most. By 5 eV that cross-section has risen further, to 134. The sphere's plasmon needs ε₁ near −3.5 and a small ε₂.", "From 3.40 eV to 4.11 eV, ε₁ is negative for one polarisation and positive for another, and that is the widest of several such stretches. But to count as hyperbolic it has to be larger in size than ε₂ in both, and no such range is 0.05 eV wide. Within that stretch it comes nearest at 3.60 eV, where ε is −3.1 + 11i across c and 2.7 + 9.3i along c.", "The remaining notes are on the crystal's structure and ground state.", "The crystal lies 7 meV per atom above another structure of this formula, one from Alexandria in space group P2_1/m."]}, "run_times": {"this_property": ["r²SCAN single point with independent-particle optics (4 atoms, 700 k-points, 175-point k-mesh for the optics, 59 bands, k·p interpolation between the k-points): 67 s on 4 vCPUs (Intel Xeon)."]}}